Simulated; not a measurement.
{"material": "amorphous Zr₀.₇La₀.₃O₁.₈₅ on InAlAs₂", "family": "amorphous insulators on silicon, germanium and other cubic channels", "design": {"channel": "InAlAs2", "host": "Zr", "guest": "La", "share": 0.3, "nitrogen": 0}, "what": "one periodic stack of amorphous Zr₀.₇La₀.₃O₁.₈₅ and InAlAs₂(001), with two interfaces", "formula": "Al24In24La14Zr33As40O99", "method": "A stack is periodic, with two abrupt interfaces on InAlAs₂(001), and has no native oxide, interlayer, hydrogen or fixed charge. Both of the channel's faces end in Al and In. The insulator has just enough extra anions to take the electrons of the faces' cut bonds. The channel is an unstrained, ordered cell of eight atoms, and not a random alloy. The insulator was melted and quenched between the faces by the learned potential PET-MAD, with every mass set to 25 u, under restraints that keep the channel whole, its back bonds free of anions, the anions apart and the film unpolarised. Then r²SCAN relaxed it for up to about eight steps at one k-point, with the channel's inner planes held, and lined up the two sides by the potentials at their atoms. The insulator's edges are medians over 6 cells of the glass alone, which PET-MAD quenched and r²SCAN relaxed. They are from PBE0 with 1/ε∞ of exact exchange, in one snapshot of PET-MAD's zero-point and 300 K vibrations. The channel's edges are HSE06's at r²SCAN's lattice, with the valence edge raised as spin–orbit coupling raises r²SCAN's. The code is our DFT code, but for the channel's lattice and spin–orbit shift and the glass's ε∞, which are VASP's.", "check_against_measurements": {"summary": "This method failed its check, against internal photoemission from one group on 12 channels and photoemission from seven groups on silicon. Between channels, a change in the insulator's conduction edge over the channel's valence edge was 0.68 eV off (root mean square), where 0.5 was allowed and predicting no change gives 0.70. A change of insulator was 0.69 eV off for electrons, against 0.64, and 0.87 for holes, against 0.92. Without silica, both were about twice as far off as predicting no change. Against internal photoemission, the conduction edges of insulators other than silica lay 0.5 eV too low on silicon, on average, and 0.5 eV too high on germanium. Barriers for holes were 0.7 eV too high on average, and Al₂O₃'s and HfO₂'s on silicon 0.9 to 2.3 eV too high. Nine of the alloy channels weren't compared, SiGe among them. The channel's gap, which the barrier for electrons subtracts, is unchecked, as are the density, the permittivity and the bonds.", "properties": {}}, "caveats": ["The potential feels no long-range field, and it sets where the ions near the interface end up, and so the interface's dipole. Melting eight pairs again in r²SCAN moved their mean barriers by up to 0.7 eV, and the standard errors leave that out.", "A stack has a gap if r²SCAN gives it over 0.3 eV at its one k-point. The others are averaged in, and the mean is unsound if they are the majority.", "By our own rule, a cell is partly crystallised if its cations' strongest Bragg peak is over half a perfect crystal's. Glassy ones have 0.15 to 0.4 of it, and some lie between.", "The hybrid's gaps of these glasses can miss those of real films by about 2 eV either way. Silica's is 9.9 eV against a measured 8.9 (Afanas'ev and Stesmans, 2000)."], "this_stack": {"electron_barrier_ev": 1.665, "hole_barrier_ev": 2.702, "r2scan_gap_at_one_k_point_ev": 1.921}, "mean_of_all_stacks": {"electron_barrier_ev": 1.54, "hole_barrier_ev": 2.827, "percent_with_a_gap": 100.0}, "partly_crystallised": false, "strongest_bragg_peak_of_the_cations": 0.278, "mean_atom_of_the_channel_faces": {"bonds_to_insulator_anions": 2.062, "bonds_to_insulator_cations": 0.062, "bonds_along_the_face": 0.0, "share_with_under_four_bonds": 0.062}, "largest_force_left_ev_angstrom": 0.285, "quench_ps": 13.8, "structure_from_learned_potential": {"lattice_angstrom": [[11.771, 0.0, 0.0], [0.0, 11.771, 0.0], [0.0, 0.0, 31.884]], "sites_fractional": [["Al", 0.9799, 0.9849, 0.469], ["In", 0.2892, 0.2822, 0.4531], ["Al", 0.0309, 0.5243, 0.4755], ["In", 0.2359, 0.7303, 0.4569], ["Al", 0.5117, 0.0011, 0.4589], ["In", 0.7122, 0.2114, 0.4715], ["Al", 0.5006, 0.4922, 0.4533], ["In", 0.7535, 0.7728, 0.4515], ["As", 0.1085, 0.3793, 0.4219], ["As", 0.3959, 0.1252, 0.4128], ["As", 0.1084, 0.8774, 0.4184], ["As", 0.3846, 0.6249, 0.4115], ["As", 0.6249, 0.3615, 0.4149], ["As", 0.8853, 0.1305, 0.4219], ["As", 0.6038, 0.8737, 0.4076], ["As", 0.8975, 0.6255, 0.4214], ["Al", 0.9975, 0.2507, 0.3725], ["In", 0.2489, 0.9992, 0.3706], ["Al", 0.0004, 0.751, 0.3701], ["In", 0.2436, 0.4965, 0.3694], ["Al", 0.5061, 0.2517, 0.3672], ["In", 0.7557, 0.0075, 0.3703], ["Al", 0.4947, 0.7452, 0.3655], ["In", 0.756, 0.4996, 0.3722], ["As", 0.1142, 0.125, 0.323], ["As", 0.3858, 0.375, 0.323], ["As", 0.1142, 0.625, 0.323], ["As", 0.3858, 0.875, 0.323], ["As", 0.6142, 0.125, 0.323], ["As", 0.8858, 0.375, 0.323], ["As", 0.6142, 0.625, 0.323], ["As", 0.8858, 0.875, 0.323], ["Al", 0.0, 0.0, 0.2769], ["In", 0.25, 0.25, 0.2769], ["Al", 0.0, 0.5, 0.2769], ["In", 0.25, 0.75, 0.2769], ["Al", 0.5, 0.0, 0.2769], ["In", 0.75, 0.25, 0.2769], ["Al", 0.5, 0.5, 0.2769], ["In", 0.75, 0.75, 0.2769], ["As", 0.1142, 0.375, 0.2307], ["As", 0.3858, 0.125, 0.2307], ["As", 0.1142, 0.875, 0.2307], ["As", 0.3858, 0.625, 0.2307], ["As", 0.6142, 0.375, 0.2307], ["As", 0.8858, 0.125, 0.2307], ["As", 0.6142, 0.875, 0.2307], ["As", 0.8858, 0.625, 0.2307], ["Al", 0.0, 0.25, 0.1846], ["In", 0.25, 0.0, 0.1846], ["Al", 0.0, 0.75, 0.1846], ["In", 0.25, 0.5, 0.1846], ["Al", 0.5, 0.25, 0.1846], ["In", 0.75, 0.0, 0.1846], ["Al", 0.5, 0.75, 0.1846], ["In", 0.75, 0.5, 0.1846], ["As", 0.1142, 0.125, 0.1384], ["As", 0.3858, 0.375, 0.1384], ["As", 0.1142, 0.625, 0.1384], ["As", 0.3858, 0.875, 0.1384], ["As", 0.6142, 0.125, 0.1384], ["As", 0.8858, 0.375, 0.1384], ["As", 0.6142, 0.625, 0.1384], ["As", 0.8858, 0.875, 0.1384], ["Al", 0.0012, 1.0, 0.0935], ["In", 0.2548, 0.2496, 0.0904], ["Al", 0.0002, 0.4981, 0.0909], ["In", 0.2463, 0.7552, 0.0909], ["Al", 0.4979, 0.0005, 0.0934], ["In", 0.7468, 0.2552, 0.0881], ["Al", 0.5084, 0.4894, 0.0938], ["In", 0.7571, 0.7444, 0.0916], ["As", 0.1193, 0.3732, 0.0409], ["As", 0.3846, 0.1123, 0.0404], ["As", 0.1025, 0.8771, 0.0444], ["As", 0.4032, 0.6277, 0.0521], ["As", 0.5978, 0.367, 0.0411], ["As", 0.8948, 0.1223, 0.046], ["As", 0.6188, 0.8821, 0.0498], ["As", 0.8919, 0.6195, 0.0415], ["Al", 0.0186, 0.2261, 0.9967], ["In", 0.2223, 0.012, 0.9961], ["Al", 0.9734, 0.7704, 0.9931], ["In", 0.2692, 0.5098, 0.007], ["Al", 0.5324, 0.1503, 0.9873], ["In", 0.7696, 0.9787, 0.0017], ["Al", 0.5288, 0.744, 0.0046], ["In", 0.7164, 0.5246, 0.0037], ["O", 0.9762, 0.9642, 0.7155], ["Zr", 0.5898, 0.6314, 0.5425], ["O", 0.4063, 0.399, 0.4769], ["La", 0.429, 0.9392, 0.8921], ["O", 0.4004, 0.7425, 0.6921], ["O", 0.2581, 0.947, 0.8501], ["Zr", 0.6742, 0.1077, 0.9145], ["Zr", 0.3964, 0.4765, 0.8251], ["O", 0.1237, 0.1438, 0.7363], ["O", 0.4961, 0.8917, 0.8183], ["O", 0.1026, 0.1311, 0.9664], ["O", 0.6828, 0.079, 0.6761], ["O", 0.8541, 0.1564, 0.898], ["O", 0.2918, 0.2172, 0.5138], ["O", 0.0668, 0.933, 0.7857], ["O", 0.1617, 0.4771, 0.5836], ["O", 0.6861, 0.6003, 0.884], ["O", 0.3803, 0.5598, 0.5443], ["O", 0.6479, 0.6853, 0.9772], ["Zr", 0.8319, 0.343, 0.9129], ["O", 0.2384, 0.5164, 0.8425], ["O", 0.2645, 0.5556, 0.9451], ["O", 0.5473, 0.7755, 0.8982], ["O", 0.2929, 0.7441, 0.6037], ["Zr", 0.5827, 0.4595, 0.9034], ["O", 0.3819, 0.4124, 0.6207], ["O", 0.7896, 0.3989, 0.8502], ["O", 0.2972, 0.7529, 0.89], ["O", 0.724, 0.8389, 0.8408], ["O", 0.2502, 0.2211, 0.6011], ["Zr", 0.4054, 0.6554, 0.9248], ["O", 0.8048, 0.1195, 0.529], ["Zr", 0.7083, 0.7722, 0.9233], ["La", 0.8977, 0.7199, 0.5445], ["O", 0.0328, 0.9692, 0.8999], ["O", 0.867, 0.8955, 0.4842], ["Zr", 0.0944, 0.2921, 0.8183], ["O", 0.6282, 0.8518, 0.7522], ["O", 0.949, 0.5107, 0.5203], ["O", 0.2516, 0.2178, 0.8143], ["O", 0.0766, 0.7361, 0.576], ["O", 0.2776, 0.7697, 0.5185], ["O", 0.6419, 0.045, 0.4795], ["Zr", 0.1194, 0.8619, 0.7235], ["O", 0.0086, 0.4475, 0.8273], ["O", 0.129, 0.7001, 0.7429], ["O", 0.8489, 0.8341, 0.9764], ["Zr", 0.6524, 0.961, 0.8054], ["La", 0.4379, 0.3641, 0.5494], ["O", 0.471, 0.5801, 0.8706], ["La", 0.6231, 0.2723, 0.8249], ["O", 0.2397, 0.9772, 0.5731], ["O", 0.6623, 0.2818, 0.9012], ["O", 0.3942, 0.6339, 0.79], ["O", 0.3471, 0.0926, 0.7607], ["Zr", 0.7005, 0.21, 0.5784], ["O", 0.1515, 0.3542, 0.7569], ["La", 0.3075, 0.5844, 0.7212], ["O", 0.0765, 0.7449, 0.9553], ["Zr", 0.4663, 0.7634, 0.6343], ["Zr", 0.1462, 0.8482, 0.6169], ["O", 0.5745, 0.8783, 0.6669], ["O", 0.8851, 0.5322, 0.631], ["Zr", 0.2329, 0.6247, 0.555], ["O", 0.8429, 0.1394, 0.6106], ["O", 0.8221, 0.7763, 0.6834], ["Zr", 0.8482, 0.5823, 0.8667], ["O", 0.7725, 0.3628, 0.5899], ["O", 0.8376, 0.5979, 0.8046], ["Zr", 0.1915, 0.1357, 0.5507], ["O", 0.6453, 0.1159, 0.7702], ["O", 0.5013, 0.1051, 0.9363], ["O", 0.4218, 0.0828, 0.6753], ["O", 0.3874, 0.3937, 0.7695], ["O", 0.8505, 0.9128, 0.5705], ["La", 0.9636, 0.3971, 0.5799], ["O", 0.148, 0.6026, 0.4928], ["Zr", 0.4851, 0.3361, 0.6631], ["La", 0.8626, 0.9734, 0.6596], ["O", 0.9517, 0.2835, 0.9533], ["O", 0.6162, 0.0757, 0.8559], ["O", 0.0425, 0.9963, 0.6151], ["Zr", 0.1495, 0.8381, 0.9115], ["Zr", 0.8722, 0.4339, 0.788], ["O", 0.671, 0.6065, 0.7345], ["Zr", 0.2154, 0.0372, 0.802], ["O", 0.5541, 0.2224, 0.617], ["O", 0.3093, 0.2937, 0.687], ["Zr", 0.711, 0.5103, 0.6209], ["O", 0.0581, 0.1153, 0.828], ["Zr", 0.0249, 0.1406, 0.9064], ["O", 0.7, 0.9429, 0.9308], ["La", 0.1258, 0.4897, 0.8984], ["Zr", 0.5922, 0.4577, 0.7386], ["Zr", 0.6998, 0.1973, 0.7211], ["O", 0.6792, 0.1363, 0.9813], ["O", 0.4335, 0.9269, 0.6104], ["O", 0.4637, 0.4874, 0.6978], ["O", 0.4942, 0.5136, 0.9489], ["Zr", 0.301, 0.2581, 0.7518], ["O", 0.58, 0.4889, 0.5785], ["O", 0.653, 0.4065, 0.669], ["La", 0.4323, 0.9308, 0.73], ["O", 0.5759, 0.4811, 0.8012], ["La", 0.2233, 0.1116, 0.6612], ["O", 0.7292, 0.3472, 0.7604], ["O", 0.1687, 0.5196, 0.6737], ["O", 0.6081, 0.6598, 0.646], ["O", 0.8599, 0.7343, 0.8953], ["La", 0.2341, 0.7397, 0.8161], ["O", 0.0535, 0.0348, 0.5132], ["O", 0.587, 0.575, 0.4845], ["O", 0.4783, 0.3603, 0.8632], ["O", 0.6218, 0.2651, 0.5261], ["O", 0.2615, 0.9488, 0.9381], ["O", 0.9498, 0.2612, 0.7833], ["O", 0.0783, 0.754, 0.8598], ["Zr", 0.0218, 0.2945, 0.7173], ["O", 0.5421, 0.2764, 0.7207], ["O", 0.0791, 0.2938, 0.6582], ["O", 0.4253, 0.7753, 0.9684], ["O", 0.636, 0.0311, 0.5785], ["O", 0.9411, 0.4446, 0.7287], ["Zr", 0.9622, 0.0745, 0.767], ["O", 0.5011, 0.7595, 0.5675], ["O", 0.4377, 0.9523, 0.5014], ["O", 0.7287, 0.445, 0.9451], ["La", 0.5842, 0.6945, 0.8209], ["La", 0.9804, 0.6139, 0.6866], ["O", 0.0962, 0.2865, 0.8839], ["O", 0.7468, 0.6288, 0.571], ["Zr", 0.7178, 0.9555, 0.5299], ["Zr", 0.6685, 0.7494, 0.7003], ["O", 0.263, 0.8867, 0.7631], ["Zr", 0.5443, 0.0393, 0.6367], ["O", 0.9331, 0.4889, 0.9091], ["O", 0.2242, 0.9206, 0.6757], ["Zr", 0.9425, 0.0696, 0.5666], ["O", 0.0408, 0.2161, 0.5613], ["O", 0.8805, 0.1745, 0.7149], ["O", 0.6927, 0.7861, 0.515], ["Zr", 0.3743, 0.878, 0.5508], ["La", 0.9245, 0.8785, 0.8452], ["O", 0.8331, 0.0052, 0.7965], ["Zr", 0.2174, 0.3932, 0.636], ["O", 0.056, 0.7862, 0.6651]]}, "structure_after_r2scan": {"lattice_angstrom": [[11.771, 0.0, 0.0], [0.0, 11.771, 0.0], [0.0, 0.0, 31.884]], "sites_fractional": [["Al", 0.9785, 0.9879, 0.4703], ["In", 0.2848, 0.2833, 0.4545], ["Al", 0.0222, 0.5301, 0.4751], ["In", 0.2332, 0.7322, 0.4587], ["Al", 0.5075, 0.0028, 0.4599], ["In", 0.7072, 0.2151, 0.4728], ["Al", 0.4969, 0.4946, 0.4536], ["In", 0.7535, 0.7793, 0.452], ["As", 0.1057, 0.3811, 0.4227], ["As", 0.3928, 0.128, 0.4136], ["As", 0.1072, 0.879, 0.4193], ["As", 0.3816, 0.6289, 0.4125], ["As", 0.623, 0.3637, 0.4153], ["As", 0.8827, 0.1335, 0.4233], ["As", 0.6019, 0.8762, 0.4083], ["As", 0.8936, 0.6295, 0.4205], ["Al", 0.9969, 0.2506, 0.373], ["In", 0.2487, 0.9992, 0.371], ["Al", 0.0011, 0.7525, 0.3703], ["In", 0.2433, 0.4966, 0.3703], ["Al", 0.5052, 0.2518, 0.3677], ["In", 0.7559, 0.0088, 0.371], ["Al", 0.4948, 0.7459, 0.3659], ["In", 0.755, 0.4999, 0.3721], ["As", 0.1142, 0.125, 0.323], ["As", 0.3858, 0.375, 0.323], ["As", 0.1142, 0.625, 0.323], ["As", 0.3858, 0.875, 0.323], ["As", 0.6142, 0.125, 0.323], ["As", 0.8858, 0.375, 0.323], ["As", 0.6142, 0.625, 0.323], ["As", 0.8858, 0.875, 0.323], ["Al", 0.0, 0.0, 0.2769], ["In", 0.25, 0.25, 0.2769], ["Al", 0.0, 0.5, 0.2769], ["In", 0.25, 0.75, 0.2769], ["Al", 0.5, 0.0, 0.2769], ["In", 0.75, 0.25, 0.2769], ["Al", 0.5, 0.5, 0.2769], ["In", 0.75, 0.75, 0.2769], ["As", 0.1142, 0.375, 0.2307], ["As", 0.3858, 0.125, 0.2307], ["As", 0.1142, 0.875, 0.2307], ["As", 0.3858, 0.625, 0.2307], ["As", 0.6142, 0.375, 0.2307], ["As", 0.8858, 0.125, 0.2307], ["As", 0.6142, 0.875, 0.2307], ["As", 0.8858, 0.625, 0.2307], ["Al", 0.0, 0.25, 0.1846], ["In", 0.25, 0.0, 0.1846], ["Al", 0.0, 0.75, 0.1846], ["In", 0.25, 0.5, 0.1846], ["Al", 0.5, 0.25, 0.1846], ["In", 0.75, 0.0, 0.1846], ["Al", 0.5, 0.75, 0.1846], ["In", 0.75, 0.5, 0.1846], ["As", 0.1142, 0.125, 0.1384], ["As", 0.3858, 0.375, 0.1384], ["As", 0.1142, 0.625, 0.1384], ["As", 0.3858, 0.875, 0.1384], ["As", 0.6142, 0.125, 0.1384], ["As", 0.8858, 0.375, 0.1384], ["As", 0.6142, 0.625, 0.1384], ["As", 0.8858, 0.875, 0.1384], ["Al", 0.0038, 0.9964, 0.093], ["In", 0.2545, 0.2492, 0.0908], ["Al", 0.0027, 0.4966, 0.09], ["In", 0.2477, 0.7534, 0.0906], ["Al", 0.4978, 0.0002, 0.093], ["In", 0.7488, 0.2519, 0.088], ["Al", 0.509, 0.4877, 0.0929], ["In", 0.7591, 0.7428, 0.0917], ["As", 0.1229, 0.3707, 0.0405], ["As", 0.3836, 0.1143, 0.041], ["As", 0.1054, 0.8748, 0.0427], ["As", 0.4031, 0.6262, 0.0521], ["As", 0.6001, 0.3637, 0.0399], ["As", 0.8955, 0.1178, 0.0469], ["As", 0.6204, 0.8801, 0.051], ["As", 0.8945, 0.6211, 0.0408], ["Al", 0.0156, 0.2243, 0.9969], ["In", 0.2197, 0.0195, 0.9953], ["Al", 0.9747, 0.7716, 0.9909], ["In", 0.2752, 0.5056, 0.0047], ["Al", 0.5324, 0.1622, 0.9897], ["In", 0.7684, 0.9774, 0.0023], ["Al", 0.5285, 0.7442, 0.0059], ["In", 0.7204, 0.5246, 0.003], ["O", 0.9676, 0.9843, 0.7184], ["Zr", 0.5933, 0.6409, 0.5431], ["O", 0.403, 0.4002, 0.4763], ["La", 0.4349, 0.9496, 0.8927], ["O", 0.3989, 0.7505, 0.6954], ["O", 0.2553, 0.9611, 0.85], ["Zr", 0.6749, 0.1141, 0.9176], ["Zr", 0.3885, 0.4689, 0.8307], ["O", 0.1242, 0.1595, 0.7395], ["O", 0.489, 0.8988, 0.8191], ["O", 0.0943, 0.133, 0.9633], ["O", 0.6798, 0.0847, 0.6783], ["O", 0.8532, 0.1536, 0.9018], ["O", 0.2841, 0.2236, 0.516], ["O", 0.0637, 0.9516, 0.7879], ["O", 0.1451, 0.4865, 0.5865], ["O", 0.675, 0.6038, 0.8854], ["O", 0.3582, 0.5564, 0.5449], ["O", 0.6474, 0.688, 0.9777], ["Zr", 0.8465, 0.3465, 0.9144], ["O", 0.2233, 0.4558, 0.8479], ["O", 0.2597, 0.5646, 0.9445], ["O", 0.5418, 0.7802, 0.8997], ["O", 0.2856, 0.7515, 0.6054], ["Zr", 0.5801, 0.4603, 0.9065], ["O", 0.3738, 0.4114, 0.6202], ["O", 0.7898, 0.4032, 0.85], ["O", 0.2941, 0.7566, 0.8902], ["O", 0.7177, 0.8396, 0.8398], ["O", 0.2357, 0.2264, 0.6029], ["Zr", 0.4037, 0.663, 0.9262], ["O", 0.7981, 0.1241, 0.5303], ["Zr", 0.7044, 0.7752, 0.9239], ["La", 0.8962, 0.7287, 0.5446], ["O", 0.0235, 0.9626, 0.8937], ["O", 0.8667, 0.8967, 0.4857], ["Zr", 0.0988, 0.3276, 0.8258], ["O", 0.622, 0.8671, 0.753], ["O", 0.9396, 0.5152, 0.5196], ["O", 0.2467, 0.2363, 0.815], ["O", 0.0673, 0.7445, 0.5797], ["O", 0.2702, 0.7748, 0.5204], ["O", 0.6371, 0.0488, 0.4804], ["Zr", 0.1107, 0.8799, 0.7244], ["O", 0.9973, 0.4844, 0.8285], ["O", 0.1242, 0.7199, 0.7439], ["O", 0.8491, 0.8353, 0.9755], ["Zr", 0.6478, 0.9675, 0.8076], ["La", 0.4339, 0.3712, 0.5492], ["O", 0.4609, 0.5783, 0.8731], ["La", 0.6301, 0.2773, 0.828], ["O", 0.2345, 0.9818, 0.5743], ["O", 0.6707, 0.2852, 0.9029], ["O", 0.3716, 0.6304, 0.7967], ["O", 0.3496, 0.1102, 0.7637], ["Zr", 0.6938, 0.216, 0.5798], ["O", 0.1547, 0.3778, 0.7576], ["La", 0.2994, 0.5895, 0.7242], ["O", 0.0749, 0.7482, 0.9512], ["Zr", 0.4598, 0.7691, 0.6365], ["Zr", 0.1415, 0.8608, 0.6183], ["O", 0.5712, 0.8843, 0.6682], ["O", 0.8768, 0.5371, 0.6336], ["Zr", 0.2197, 0.6313, 0.557], ["O", 0.8335, 0.1427, 0.6124], ["O", 0.8128, 0.7731, 0.6902], ["Zr", 0.8356, 0.5802, 0.8675], ["O", 0.7625, 0.3691, 0.5921], ["O", 0.8162, 0.6102, 0.806], ["Zr", 0.1827, 0.1407, 0.5521], ["O", 0.6457, 0.1243, 0.7725], ["O", 0.5006, 0.1185, 0.9385], ["O", 0.4169, 0.0907, 0.6754], ["O", 0.3937, 0.4051, 0.7707], ["O", 0.8441, 0.9189, 0.5721], ["La", 0.9535, 0.4054, 0.58], ["O", 0.1353, 0.612, 0.4941], ["Zr", 0.4785, 0.342, 0.664], ["La", 0.8579, 0.9685, 0.6614], ["O", 0.9256, 0.294, 0.9641], ["O", 0.6121, 0.0773, 0.8593], ["O", 0.0387, 0.0094, 0.6164], ["Zr", 0.149, 0.8507, 0.9097], ["Zr", 0.866, 0.4492, 0.788], ["O", 0.6262, 0.6212, 0.7427], ["Zr", 0.2119, 0.0583, 0.8025], ["O", 0.55, 0.2268, 0.6179], ["O", 0.3032, 0.3018, 0.6882], ["Zr", 0.7034, 0.5172, 0.6232], ["O", 0.0596, 0.1356, 0.8328], ["Zr", 0.0205, 0.136, 0.9001], ["O", 0.692, 0.9449, 0.9325], ["La", 0.112, 0.555, 0.8958], ["Zr", 0.5713, 0.4582, 0.7435], ["Zr", 0.6972, 0.2066, 0.7226], ["O", 0.6773, 0.1341, 0.9844], ["O", 0.4303, 0.9308, 0.6118], ["O", 0.4513, 0.4909, 0.6979], ["O", 0.4891, 0.5169, 0.9517], ["Zr", 0.2993, 0.272, 0.7527], ["O", 0.5731, 0.5016, 0.5799], ["O", 0.6435, 0.4141, 0.6708], ["La", 0.4317, 0.9471, 0.7308], ["O", 0.5695, 0.4801, 0.807], ["La", 0.2131, 0.1228, 0.6634], ["O", 0.7211, 0.3604, 0.7613], ["O", 0.1663, 0.5312, 0.6748], ["O", 0.6029, 0.6664, 0.6486], ["O", 0.8545, 0.7342, 0.8947], ["La", 0.2404, 0.7697, 0.8141], ["O", 0.048, 0.0394, 0.5152], ["O", 0.5801, 0.5742, 0.4871], ["O", 0.4791, 0.3571, 0.867], ["O", 0.6176, 0.271, 0.5271], ["O", 0.2592, 0.9582, 0.9371], ["O", 0.9577, 0.2876, 0.7872], ["O", 0.0844, 0.7465, 0.8592], ["Zr", 0.0237, 0.3144, 0.7215], ["O", 0.5342, 0.2807, 0.722], ["O", 0.0735, 0.3053, 0.6613], ["O", 0.4231, 0.7798, 0.9709], ["O", 0.6277, 0.0351, 0.579], ["O", 0.9364, 0.463, 0.7296], ["Zr", 0.9572, 0.0951, 0.7716], ["O", 0.4933, 0.7591, 0.5691], ["O", 0.4332, 0.9538, 0.5026], ["O", 0.7291, 0.451, 0.944], ["La", 0.5794, 0.6917, 0.8199], ["La", 0.9776, 0.6268, 0.6853], ["O", 0.0458, 0.3054, 0.8871], ["O", 0.7469, 0.6359, 0.5726], ["Zr", 0.7117, 0.9614, 0.5313], ["Zr", 0.6546, 0.7539, 0.7041], ["O", 0.2575, 0.91, 0.762], ["Zr", 0.5416, 0.0449, 0.6381], ["O", 0.9308, 0.5014, 0.9121], ["O", 0.2173, 0.9291, 0.6758], ["Zr", 0.9352, 0.0782, 0.5686], ["O", 0.0307, 0.2241, 0.5615], ["O", 0.8765, 0.1944, 0.7221], ["O", 0.6883, 0.7913, 0.5152], ["Zr", 0.3697, 0.8814, 0.5524], ["La", 0.9194, 0.8634, 0.8398], ["O", 0.8337, 0.0188, 0.8022], ["Zr", 0.2095, 0.4012, 0.6369], ["O", 0.038, 0.8098, 0.6663]]}, "definitions": "The barrier for holes is the channel's valence edge less the insulator's, and that for electrons is the insulator's conduction edge less the channel's. By our own rule, the glass's valence edge passes over one filled level for every 20 anions, which in oxides usually puts it 0.2 to 0.7 eV under the highest, and with nitrogen can put it further. Its conduction edge passes over up to as many empty levels that are spread over fewer than ten atoms.", "run_times": ["r²SCAN and HSE06 on the channel's crystal in our DFT code (8 atoms): 322 s on 16 vCPUs (Intel Xeon).", "melt, quench and vibrations of the glass with PET-MAD, 6 runs (97 atoms): 1,274 to 2,112 s each on 4 vCPUs (AMD EPYC, Intel Xeon).", "r²SCAN relaxation of the glass in our DFT code, 6 runs (97 atoms): 145 to 419 s each on 16 vCPUs (AMD EPYC).", "levels of the glass in our DFT code, once with HSE06 and twice with dielectric-dependent PBE0, 6 runs (97 atoms): 240 to 477 s each on 16 vCPUs (AMD EPYC, Intel Xeon).", "melt and quench of the insulator on the channel with PET-MAD, 10 runs (234 atoms): 536 to 1,420 s each on 16 vCPUs (AMD EPYC, Intel Xeon).", "r²SCAN relaxation of the stack in our DFT code, 10 runs (234 atoms): 281 to 722 s each on 16 vCPUs (AMD EPYC, Intel Xeon)."]}